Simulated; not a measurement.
{"formula": "La3Pd4In2", "space_group": "C2/m", "property": "relaxed structure and formation energy", "method": {"name": "r²SCAN", "program": "dft", "known_error": "On alloys and other crystals with few anions or none in our tests, it missed measured formation enthalpies by 0.05 eV per atom and volumes by 1.5% on average. Its competing phases and elements may have used any of our builds. Put on one zero, their energies agreed within 0.13 meV per atom in nine of ten, but about one magnetic run in fifty ended in another state."}, "notes": ["A learned potential took the relaxation's first steps, and DFT finished it. No distortion of lower symmetry was looked for, except any that an order of spins or orbitals brings, so the crystal may be unstable against one.", "The hull is built from a list of measured and predicted phases of these elements, in the same method. Most of those were relaxed by a learned potential and then loosely by DFT, which in a few left the potential's cell as it was.", "In our tests the cohesive energies of 22 transition metals missed by 0.4 eV per atom on average, and a compound carries its elements' errors in proportion.", "The states at the Fermi level are averaged over about 0.1 eV.", "A label such as La1 counts that element's sites, in the structure's order.", "The formation energy is relative to double hcp La, fcc Pd (ferromagnetic in r²SCAN, unlike the real metal; the moments lower that metal by about 10 meV per Pd atom) and tetragonal In.", "Our list of phases has no other structure of this formula, so none was compared."], "values": {"formation_energy_eV_per_atom": -0.826, "energy_above_hull_meV_per_atom": 53, "cohesive_energy_eV_per_atom": 4.49, "band_gap_eV": 0.0, "states_at_fermi_level_per_eV_per_atom": 0.63, "unenhanced_sommerfeld_coefficient_mJ_per_K2_per_mol_of_atoms": 1.49, "density_g_per_cm3": 8.29, "volume_Å3_per_atom": 23.85, "magnetic_order": "none", "dimensions_of_bonding": 3, "is_polar": false, "nearest_neighbours_Å": {"Pd–In": 2.75, "Pd–Pd": 2.8, "La–Pd": 2.93}, "neighbours": {"La1": "8 Pd (2 at 3.02, 4 at 3.33 and 2 at 3.47 Å) and 6 In (4 at 3.62 and 2 at 3.71 Å)", "La2": "6 Pd at 2.93 to 3.26 Å, 4 In (1 at 3.37, 2 at 3.52 and 1 at 3.54 Å) and 3 La (1 at 3.42 and 2 at 3.88 Å)", "Pd1": "2 Pd at 2.80 and 3.07 Å, 2 In at 2.83 Å and 6 La at 3.01 to 3.47 Å", "Pd2": "3 In (1 at 2.75 and 2 at 2.76 Å), 3 Pd (2 at 2.91 and 1 at 3.07 Å) and 4 La (1 at 2.93, 1 at 3.02 and 2 at 3.33 Å)", "In": "5 Pd (1 at 2.75, 2 at 2.76 and 2 at 2.83 Å) and 7 La at 3.37 to 3.71 Å [distorted icosahedron]"}, "lowest_mixture_of_other_formulas": [{"formula": "LaPdIn", "space_group": "P-62m", "share_of_atoms": 0.648, "formation_energy_eV_per_atom": -0.886, "structure_is_from": "OQMD"}, {"formula": "La3Pd5", "space_group": "Fdd2", "share_of_atoms": 0.247, "formation_energy_eV_per_atom": -0.879, "structure_is_by_analogy": true}, {"formula": "La4Pd12In", "space_group": "Im-3m", "share_of_atoms": 0.105, "formation_energy_eV_per_atom": -0.834, "structure_is_from": "Alexandria"}], "energy_above_that_mixture_meV_per_atom": 53}, "structure": {"cell": {"a": 10.278, "b": 4.669, "c": 8.974, "beta": 94.65}, "sites": [["La", "2a", 0, 0, 0], ["La", "4i", 0.3731, 0, 0.6117], ["Pd", "4i", 0.0821, 0, 0.6325], ["Pd", "4i", 0.2769, 0, 0.9104], ["In", "4i", 0.3231, 0, 0.2166]], "relaxed_in": "r²SCAN", "before_relaxation": {"source": "a calculated one from the Alexandria database", "space_group": "C2/m", "cell": {"a": 10.263, "b": 4.685, "c": 9.055, "beta": 94.32}, "sites": [["La", "2a", 0, 0, 0], ["La", "4i", 0.373, 0, 0.6112], ["Pd", "4i", 0.0813, 0, 0.6322], ["Pd", "4i", 0.2804, 0, 0.9105], ["In", "4i", 0.3238, 0, 0.2173]]}}, "notes_on_the_results": {"notes": ["No lower state came from starting with parallel or opposed spins."]}, "run_times": {"relaxation_and_ground_state": ["The learned potential PET-MAD, first guess at the structure, which DFT may not use (9 atoms): 13 s on 4 vCPUs (AMD EPYC).", "r²SCAN single point, 2 runs (9 atoms): 11 s (160 k-points, light settings) and 12 s (50 k-points, spin-polarised) on 4 vCPUs (AMD EPYC).", "r²SCAN single point, 9 runs: from 7 s (9 atoms, 160 k-points, spin-polarised, light settings) to 20 s (18 atoms, 80 k-points, spin-polarised, light settings) on 16 vCPUs, summing to 2.1 min.", "r²SCAN relaxation (9 atoms, 200 k-points, 6 steps): 15 s on 16 vCPUs (AMD EPYC).", "r²SCAN single point with band energies (9 atoms, 243 k-points, bands at 287 k-points): 21 s on 16 vCPUs (AMD EPYC).", "Together these used 46 vCPU-minutes."]}}